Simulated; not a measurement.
{"formula": "Ba2YFe3O8", "space_group": "P4/mmm", "property": "vacancy", "of": {"defect": "Y vacancy", "charge": 0}, "method": {"name": "r²SCAN+U (U = 2.5 eV on Fe) supercell, relaxed in a fixed cell", "program": "dft", "known_error": ""}, "notes": ["Only the neutral defect was calculated, though in a crystal with a gap a charged one may cost less.", "The remaining notes are on the crystal's structure and ground state.", "In our tests on oxides, the gap in r²SCAN with a U missed measured ones by 0.5 eV on average, and was about as often too wide as too narrow.", "r²SCAN+U can choose the wrong magnetic order, or give one to a crystal that really has none."], "values": {"formation_energy_with_its_atom_put_in_its_element_eV": null, "element_as": null, "change_of_net_moment_muB": null}, "structure": {"cell": {"a": 3.924, "c": 11.835}, "sites": [["Ba", "2g", 0, 0, 0.3376], ["Y", "1a", 0, 0, 0], ["Fe", "1d", 0.5, 0.5, 0.5], ["Fe", "2h", 0.5, 0.5, 0.1599], ["O", "2e", 0, 0.5, 0.5], ["O", "2h", 0.5, 0.5, 0.3156], ["O", "4i", 0, 0.5, 0.1173]], "relaxed_in": "r²SCAN+U (U = 2.5 eV on Fe)", "starting_structure": "a calculated one from the Materials Project"}, "ground_state": {"method": "r²SCAN+U", "program": "dft", "energy_above_hull_meV_per_atom": 1, "magnetic_order": "antiferromagnetic"}, "notes_on_the_results": {"notes": ["Its energy isn't settled. The electrons or holes that it frees crowd the bands of so small a supercell, which can make its energy far too high. In a supercell of 112 atoms that repeats every 11.1 Å, the calculation gave 10.19 eV for the vacancy, against hcp Y (space group P6_3/mmc, ferromagnetic in r²SCAN, unlike the real metal; the moments lower that metal by about 40 meV per Y atom). That is after 1.43 eV was taken off, by an estimate, for electrons or holes that crowd the bands. A lone vacancy's energy in this crystal may be very different, so nothing here counts as a value. A learned potential (PET-OMat) gave DFT its first guess. Three further starting structures for DFT had a new bond between two of the vacancy's anions, or one anion moved into the empty site. Those gave no clearly lower form."]}, "run_times": {"this_property": ["The learned potential PET-OMat, relaxations of a supercell with a vacancy (111 atoms, 1 defect position): 1.8 min on 16 vCPUs (AMD EPYC).", "r²SCAN+U relaxation in a fixed cell, 13 runs (9 k-points, spin-polarised): from 2.6 min (112 atoms, 6 steps) to 18 min (111 atoms, 31 steps) on 16 vCPUs, summing to 2.0 h.", "r²SCAN+U single point, 2 runs (28 atoms, spin-polarised): 45 s (36 k-points) and 56 s (48 k-points) on 4 vCPUs (AMD EPYC).", "r²SCAN+U single point (111 atoms, 12 k-points, spin-polarised): 2.1 min on 16 vCPUs (AMD EPYC).", "Together these used 33 vCPU-hours.", "Its runs, timed or not, include those on the perfect crystal, but not any shared ones behind its element's energy."]}}